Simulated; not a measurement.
{"formula": "TiV2Ir", "space_group": "P4_2/mmc", "property": "magnetic ground state among collinear orders", "method": {"name": "r²SCAN", "program": "dft", "known_error": "On metals with no moment on V to Ni or in an f shell in our tests, it told rightly whether a magnet has a net moment or is an antiferromagnet in 4 of 7, gave moments to 7 of 18 that have no magnetic order, and made weak magnets' moments several times too large. Its competing phases and elements may have used any of our builds. Put on one zero, their energies agreed within 0.13 meV per atom in nine of ten, but about one magnetic run in fifty ended in another state."}, "notes": ["The moments are spins alone, and a site's is that within a sphere whose radius is about 0.4 of its atom's shortest bond.", "The values with spin–orbit coupling rest on a further run, with no atom moved and the spins started along c. All the others leave it out."], "caution": "Some of these results are doubtful; see the notes after them.", "values": {"magnetic_order": "antiferromagnetic", "kind_of_order_is_decided_in_this_method": false, "net_moment_μB_per_formula_unit": 0.0, "site_moments_μB": {"Ti": [0.27, -0.27]}, "with_spin_orbit": {"sizes_of_spin_moments_μB": {"Ti": 0.26}}, "without_it_on_the_same_k_points": {"sizes_of_spin_moments_μB": {"Ti": 0.27}}, "list_of_orders": [{"order": "spins opposed in 3/4 of the Ti–Ti pairs at 4.81 Å", "energy_meV_per_magnetic_atom": -1.9}, {"order": "the ground state's order (spins opposed in all of the Ti–Ti pairs at 4.81 Å)", "energy_meV_per_magnetic_atom": -1.4}, {"order": "no moments", "energy_meV_per_magnetic_atom": 0}]}, "structure": {"cell": {"a": 4.8, "c": 4.902}, "sites": [["Ti", "2e", 0, 0, 0.25], ["V", "4k", 0.2524, 0.5, 0.5], ["Ir", "2c", 0, 0.5, 0]], "relaxed_in": "r²SCAN", "starting_structure": "a calculated one from the Open Quantum Materials Database"}, "ground_state": {"method": "r²SCAN", "program": "dft", "energy_above_hull_meV_per_atom": 43}, "notes_on_the_results": {"notes": ["By their coarse meshes of k-points, the list's energies can be several meV off.", "The magnetic order is undecided, since the lowest states are too close to rank with confidence. The values are for one of them. Spins are parallel out to 2.45 Å, and opposed in all of the Ti–Ti pairs at 4.80 Å and in none at 4.90 Å. The spins form alternating (110) layers, 3.4 Å apart. Only some starts reach its moments, and DFT often gives such a metal moments that the real one lacks, so this one's may not be real.", "This is the lowest state found from 13 collinear starts. The list's distances and energies, per Ti, are from rougher runs with fewer k-points, on the structure relaxed from parallel spins. With the two compared states relaxed and with the full k-points, this state lies 3.5 meV per Ti below the state without moments. The order that is lowest in the list has no final run to set against this one, so the pattern of the opposed spins is in doubt."]}}